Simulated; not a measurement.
{"property": "migration barrier of a dopant or an impurity", "host": "NiSi2", "host_structure": "fluorite-type", "guest": "Co", "defect": "Co on a site of Ni, paired with a vacancy of Ni", "definition": "The highest point of the lowest path that was found on which the guest can travel without end in at least one direction, counted from the defect's lowest form (a form is a relaxed local minimum). As for diffusion in equilibrium, the path needn't pass through that form, though a guest that starts there has to get out of it first. Only paths on which the vacancy stays within 5.3 Å of the guest's site count, so the path has any way that the vacancy needs round the guest as well as their exchange. At most one host atom may be on a site of another element, and it has to stay near the guest. It leaves out the energy to form the vacancy.", "method": "Plane-wave PAW DFT in our DFT code, on the host's r²SCAN lattice, with the supercell fixed and all atoms free. Forms were relaxed from many starts and joined by climbing-image elastic bands, in r²SCAN at 420 eV, in 96 sites with 2×2×2 k-points. In all it took 46 relaxations and 64 bands in r²SCAN. r²SCAN's barrier is from single points on the deciding structures, at 520 eV with 4×4×4 k-points. The moments were free, from one start in which none was reversed. There is no zero-point, thermal, spin–orbit or added dispersion term.", "known_errors": "r²SCAN missed 10 measured activation energies of solutes in Cu and Al by 0.23 eV on average (at worst 0.56 too low). No other host was checked. The search can miss a lower form or path. A second one, with other random starts and twice the effort, moved 3 of 97 barriers by over 0.1 eV. VASP, on the same structures, came within 0.02 eV of 18 r²SCAN barriers of closed-shell defects in hosts with a gap, on average, and 0.11 at worst.", "doubts": ["Some of these results are doubtful; see the notes after them."], "migration_barrier_eV": {"r2SCAN": 4.24}, "r2SCAN_barrier_is_for_travel": "in all three dimensions", "highest_hop_in_which_the_guest_moves": {"top_over_the_lowest_form_eV": {"r2SCAN": 4.01}, "top_over_its_own_lower_end_in_r2SCAN_as_relaxed_eV": 1.85}, "directions": {"about": "These are r²SCAN's as relaxed, and those by extent count from form A. Directions and planes are in the conventional cell, and stand for their equivalents, which together may span more dimensions than one path does. All but the lowest had a lighter search, and so are upper bounds.", "r2SCAN_barriers_by_extent_of_travel_eV": {"in all three dimensions": 3.94}}, "path": {"about": "Structures and energies here are r²SCAN's as relaxed, before the final single points, and energies count from form A. A letter stands for all of a form's copies by symmetry, and a hop may be taken either way. Up to five of the lowest forms are listed, with those on the path. Other atoms than those named may lie well off their sites.", "forms": {"A": {"r2SCAN_energy_eV": 0.0, "is": "Co on a site of Ni, with a site of Ni empty 3.8 Å from its own. Nearest to the guest are 8 Si at 2.31 to 2.32 Å."}, "B": {"r2SCAN_energy_eV": 0.29, "is": "Co on a site of Ni, with a site of Si empty 4.5 Å from its own, and a host atom on another element's site. Nearest to the guest are 8 Si at 2.29 to 2.33 Å."}, "C": {"r2SCAN_energy_eV": 0.58, "is": "Co on a site of Ni, with a site of Si empty 2.3 Å from its own, and a host atom on another element's site. Nearest to the guest are 7 Si at 2.22 to 2.31 Å."}, "D": {"r2SCAN_energy_eV": 1.98, "is": "Co on a site of Si, with a site of Ni empty 2.3 Å from its own, and a host atom on another element's site. Nearest to the guest are 4 Si at 2.25 to 2.40 Å, 2 Ni at 2.55 Å and 3 Si at 2.62 to 2.70 Å."}, "E": {"r2SCAN_energy_eV": 2.86, "is": "Co on a site of Ni, with a site of Ni empty 3.8 Å from its own. Nearest to the guest are 8 Si at 2.33 to 2.38 Å and 1 Ni at 2.64 Å."}, "F": {"r2SCAN_energy_eV": 2.88, "is": "Co on a site of Ni, with a site of Ni empty 3.8 Å from its own. Nearest to the guest are 8 Si at 2.33 to 2.37 Å and 1 Ni at 2.62 Å."}, "G": {"r2SCAN_energy_eV": 3.11, "is": "Co between the sites, which leaves two sites empty, 3.8 Å apart. Nearest to the guest are 8 Si at 2.39 to 2.41 Å and at least 4 Ni at 2.62 to 2.64 Å."}, "H": {"r2SCAN_energy_eV": 3.39, "is": "Co between the sites, which leaves two sites empty, 2.3 Å apart, and a host atom on another element's site. Nearest to the guest are 4 Si at 2.18 to 2.23 Å, 2 Ni at 2.67 to 2.69 Å and 1 Si at 2.69 Å."}}, "hops": [{"hop": 1, "between": ["A", "C"], "largest_moves": "Si by 2.1 Å", "r2SCAN_energies_along_it_eV": [0.0, 0.29, 0.86, 1.22, 1.05, 0.68, 0.58]}, {"hop": 2, "between": ["C", "D"], "largest_moves": "Co by 2.4 Å", "r2SCAN_energies_along_it_eV": [0.58, 1.05, 2.38, 2.93, 2.66, 2.14, 1.98]}, {"hop": 3, "between": ["H", "D"], "largest_moves": "Co by 2.0 Å", "r2SCAN_energies_along_it_eV": [3.39, 3.49, 3.76, 3.83, 3.65, 2.84, 2.13, 1.98]}, {"hop": 4, "between": ["G", "H"], "largest_moves": "Si by 2.2 Å and Co by 0.6 Å", "r2SCAN_energies_along_it_eV": [3.11, 3.24, 3.65, 3.94, 3.69, 3.48, 3.39], "is_the_highest": true, "its_moments_or_occupations_change_on_the_way": true}, {"hop": 5, "between": ["A", "F"], "largest_moves": "Ni by 2.8 Å", "r2SCAN_energies_along_it_eV": [0.0, 0.22, 1.18, 2.82, 3.33, 3.08, 2.88, 2.86, 2.88]}, {"hop": 6, "between": ["F", "F"], "largest_moves": "Ni by 0.7 Å", "r2SCAN_energies_along_it_eV": [2.88, 2.88, 2.86, 2.88, 2.88]}], "a_sequence_of_hops_that_repeats": [1, 2, 3, 4, 4, 3, 2, 1, 5, 6, 5], "at_the_highest_saddle": "Nearest to the guest are 8 Si at 2.35 to 2.47 Å and at least 4 Ni at 2.63 to 2.72 Å."}, "r2SCAN_as_relaxed_by_sites_in_the_supercell_eV": {"96": 3.94}, "structures": {"about": "The cells are the host's r²SCAN ones. The atoms are those within 4.5 Å of the guest, in Å from it, as r²SCAN relaxed them. The saddle needn't lie beside the lowest form.", "space_group": "Fm-3m (225)", "conventional_cell_ang": [[5.386, 0.0, 0.0], [0.0, 5.386, 0.0], [0.0, 0.0, 5.386]], "supercell_ang": [[0.0, 0.0, 10.772], [10.772, 0.0, 0.0], [0.0, 10.772, 0.0]], "lowest_form": ["Co 0.00 0.00 0.00", "Si 1.31 -1.36 -1.33", "Si -1.36 1.31 -1.33", "Si 1.31 -1.36 1.33", "Si -1.36 1.31 1.33", "Si 1.36 1.36 -1.30", "Si 1.36 1.36 1.30", "Si -1.35 -1.35 -1.32", "Si -1.35 -1.35 1.33", "Ni 2.66 -0.03 -2.69", "Ni -0.03 2.66 2.70", "Ni 2.66 -0.03 2.70", "Ni -0.03 2.66 -2.70", "Ni 2.66 -2.73 0.00", "Ni -2.73 2.66 0.00", "Ni -0.03 -2.73 -2.69", "Ni -2.73 -0.03 -2.69", "Ni -0.03 -2.73 2.69", "Ni -2.73 -0.03 2.69", "Ni -2.72 -2.72 0.00", "Si 1.38 3.91 -1.27", "Si 3.91 1.38 1.27", "Si 3.91 1.38 -1.27", "Si 1.38 3.91 1.28", "Si -1.38 4.00 -1.35", "Si 4.00 -1.38 -1.35", "Si -1.38 4.00 1.35", "Si 4.00 -1.38 1.35", "Si 1.31 1.31 -4.03", "Si 1.31 1.31 4.04", "Si 1.31 -1.38 -4.03", "Si -1.38 1.31 -4.03", "Si 1.31 -1.38 4.03", "Si -1.38 1.31 4.03", "Si -1.38 -1.38 -4.03", "Si -1.38 -1.38 4.03", "Si 1.31 -4.07 -1.34", "Si -4.07 1.31 1.34", "Si -4.08 1.31 -1.34", "Si 1.31 -4.07 1.34"], "highest_saddle": ["Co 0.00 0.00 0.00", "Si 2.17 -0.75 0.52", "Si 1.33 1.33 1.45", "Si -1.31 -1.48 1.34", "Si -1.41 1.36 -1.41", "Si -1.43 1.36 1.38", "Si 1.41 1.37 -1.42", "Si 1.12 -1.70 -1.37", "Si -1.38 -1.53 -1.37", "Ni 0.02 2.63 0.00", "Ni 0.00 -0.06 -2.67", "Ni -2.67 -0.07 -0.04", "Ni -0.11 0.00 2.72", "Si 3.88 1.28 -1.31", "Si -1.26 -3.97 1.26", "Si 3.97 1.28 1.30", "Si 3.95 -1.39 -1.32", "Si 1.29 -1.38 3.96", "Si 1.26 -4.02 1.27", "Si -1.36 3.99 1.34", "Si -1.37 3.99 -1.35", "Si -1.37 -3.99 -1.33", "Si 1.32 3.99 -1.38", "Si 1.31 1.30 4.03", "Si -3.99 -1.39 1.33", "Si -1.37 1.30 -4.03", "Si 1.32 1.31 -4.05", "Si -4.05 1.30 1.31", "Si 1.33 4.04 1.35", "Si 1.29 -4.07 -1.30", "Si -4.05 1.30 -1.37", "Si -1.42 1.33 4.04", "Si -1.38 -1.39 4.03", "Si -1.38 -1.38 -4.04"]}, "notes_on_the_results": {"doubts": ["The final single points moved r²SCAN's barrier by +0.30 eV, so it depends on the k-points, or on which electronic state a run finds.", "In r²SCAN the search met a form with two or more host atoms on other elements' sites, 2.0 eV under the path's top. It doesn't follow such forms, and a path through them could be lower.", "The r²SCAN search in 96 sites also met a path whose top is at only about 3.0 eV. It isn't counted, since it has a dip that relaxes to a form in which the empty site is further from the guest, or the host further rearranged. The real barrier could be that low."]}, "warnings_in_any_run_including_those_set_aside": {"cutoff_below_recommended": "The cutoff of 420 eV is below the recommended 500 eV.", "lost_moment": "An atom or the cell lost its initial magnetic moment.", "neb_end_point": "The last end point is at least 0.082 eV higher than another geometry on the same side of the energy maximum, so the barrier from this end point is underestimated.", "changed_spin": "At image 3: The magnetic moment of an atom or the cell changed by 0.2 Bohr magnetons between two SCF runs.", "neb_electronic_states": "The barrier may be based on energies from two different electronic states."}, "run_times": ["a stretch of the search, which is many r²SCAN relaxations and elastic bands, in our DFT code, 10 runs (95 atoms): 2,149 to 8,352 s each on 16 vCPUs (AMD EPYC).", "r²SCAN single point, at the higher cutoff and on the finer mesh, in our DFT code, 4 runs (95 atoms): 480 to 867 s each on 16 vCPUs (AMD EPYC)."]}